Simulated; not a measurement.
{"formula": "Sn2TeAt2", "space_group": "R-3m", "property": "refractive index and optical absorption", "method": {"name": "r²SCAN with spin–orbit coupling, by independent particles, with the shift that would give HSE06's gap without the coupling, and without excitons, local fields or phonons", "program": "dft", "known_error": "In our tests it missed 15 measured gaps of compounds of Tl, Pb or Bi by 0.4 eV on average, mostly too low, and eight refractive indices were 4% too high."}, "notes": ["Each transition is smeared by 0.1 eV, which limits how well an onset is placed.", "Local fields would lower the index and the absorption most for light polarised perpendicular to its layers. In our tests on four layered semiconductors, that index less the one within the layers was 0.2 to 0.6 too high, so a large birefringence may be half the real one, and a small one many times too small or of the wrong sign.", "The remaining notes are on the crystal's structure and ground state.", "Nearly all the compounds of At from which the hull is built are copies of like elements' compounds, so a missing competing phase is likelier than usual.", "Spin–orbit coupling, left out unless a result names it, is strong in At. In our r²SCAN tests it raised four astatides' formation energies by 0.2 eV per At atom, lowered KAtF₄'s by as much, and narrowed the astatides' gaps by up to 0.9 eV.", "The ground state's two gaps alone don't show whether spin–orbit coupling has inverted the bands.", "Without spin–orbit coupling, a narrow gap in r²SCAN+rVV10 of a compound of Sb, Te, Hg or Tl can be too wide as well as too narrow.", "With spin–orbit coupling a gap in r²SCAN+rVV10 is usually too narrow, unless the bands are inverted, so it needn't be nearer the real one than the gap without."], "structure": {"cell": {"a": 4.508, "c": 32.584}, "sites": [["Sn", "6c", 0, 0, 0.3891], ["Te", "3a", 0, 0, 0], ["At", "6c", 0, 0, 0.2172]], "relaxed_in": "r²SCAN+rVV10", "starting_structure": "a guess, made by putting other elements into another crystal's structure, with its cell estimated from like compounds, by learned potentials and a fit to DFT's volumes"}, "values": {"refractive_index_at_long_wavelengths": 4.21, "electronic_permittivity": 17.7, "refractive_index_at_589_nm": 5.3, "refractive_index_at_589_nm_by_polarisation": {"across c": 5.48, "along c": 5.12}, "birefringence_at_long_wavelengths": 0.477, "birefringence_at_589_nm": 0.362, "abbe_number": null, "onset_of_direct_absorption_at_1_per_μm_eV": 0.85, "onset_above_band_gap_eV": 0.31, "onset_of_direct_absorption_at_10_per_μm_eV": 1.39, "direct_absorption_at_589_nm_per_μm": 60, "efficiency_of_an_ideal_solar_cell_0.5_μm_thick_by_direct_absorption_percent": 14.1}, "ground_state": {"method": "r²SCAN+rVV10", "program": "dft", "energy_above_hull_meV_per_atom": 8, "magnetic_order": "none"}, "notes_on_the_results": {"notes": ["Every transition is moved up by 0.16 eV, which without the coupling would make the least direct gap 0.87 eV, as in HSE06. The coupling narrows r²SCAN's least direct gap by 0.34 eV, to 0.37 eV, which the shift makes 0.53 eV. It narrows r²SCAN's band gap by 0.34 eV, and the same change turns the 0.87 eV in HSE06 into 0.53 eV.", "Direct absorption that is under 1 per μm, but can still matter in a thick piece, begins at the least direct gap of 0.53 eV.", "Some polarisation reaches 1 per μm at 0.68 eV, and at 1.08 eV all of them do, a spread of 0.40 eV. By axis, it is first reached at 0.68 eV across c and 1.08 eV along c. In between, the strongest absorption falls back to 1.1 per μm, at 0.80 eV.", "Up to 8 eV, the mean ε₂, smoothed by 0.1 eV, has peaks of 28 at 2.2 eV and 5.1 at 6.9 eV.", "Light of 589 nm lies above the direct gap, so the index there is the real part of a complex one, which we haven't tested and which can change fast with the wavelength. The mean index doesn't rise from 656 nm to 486, where it is 5.11 and 4.16, so it has no Abbe number.", "Sunlight (AM1.5G) offers 65.7 mA/cm² above the band gap of 0.53 eV, of which a film 500 nm thick on a mirror, with no reflection at its front, absorbs 57.3. With only the radiative loss of a perfect absorber with that gap, a film's efficiency would be 14.1%.", "Without the coupling, by the same functional and shift, absorption would reach 1 per μm at 1.30 eV, which is 0.43 eV above its band gap of 0.87 eV; the spread between polarisations would be 0.11 eV; at 589 nm the absorption would be 29 per μm and the index 5.53; a film's efficiency would be 21.4%."]}, "run_times": {"this_property": ["r²SCAN single point, 2 runs (5 atoms): 3 s (50 k-points) and 7 s (256 k-points) on 4 vCPUs (Intel Xeon).", "r²SCAN single point with band energies, 2 runs (5 atoms, 121 k-points): 5 s (bands at 3 k-points) and 12 s (bands at 94 k-points) on 4 vCPUs (Intel Xeon).", "HSE06 single point with band energies (5 atoms, 100 k-points, bands at 4 k-points): 44 s on 16 vCPUs (Intel Xeon).", "r²SCAN+SOC single point with band energies (5 atoms, 100 k-points, with a search for the band edges over many further k-points): 57 s on 16 vCPUs (Intel Xeon).", "r²SCAN+SOC ground state and band symmetries (5 atoms, 6×6×6 k-mesh): 43 s on 16 vCPUs (Intel Xeon).", "r²SCAN+SOC single point with independent-particle optics (5 atoms, 392 k-points, 10,584-point k-mesh for the optics, 66 empty bands): 26 min on 32 vCPUs (Intel Xeon).", "r²SCAN single point with independent-particle optics (5 atoms, 392 k-points, 10,584-point k-mesh for the optics, 33 empty bands): 3.3 min on 16 vCPUs (Intel Xeon).", "r²SCAN single point with independent-particle optics (5 atoms, 242 k-points, 33 empty bands, k·p interpolation between the k-points): 5.1 min on 4 vCPUs (Intel Xeon).", "Together these used 16 vCPU-hours."]}}